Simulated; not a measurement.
{"formula": "RuTeSe", "space_group": "Fdd2", "property": "Mössbauer parameters", "of": {"nucleus": "99Ru"}, "method": {"name": "r²SCAN", "program": "dft", "known_error": "In our tests its isomer shifts missed 11 measured ones by 0.06 mm/s on average, of a range of 1.9."}, "notes": ["The parameters are for atoms at rest. Velocities are for the γ ray of 89.4 keV. The coupling is eQVzz, for the excited level's tabulated quadrupole moment Q of +231 mb (Stone, IAEA, INDC(NDS)-0833, 2021).", "The isomer shift is against Ru metal, from the density at the nucleus by a straight line that is fitted to the measured shifts of 11 sites. Four of those are complex ions, which we calculated in salts of our own choice. We haven't compared this nucleus's calculated couplings with measured ones.", "Spin–orbit coupling is left out, which can move the gradients at and beside Te. In our tests it moved some heavy elements' by next to nothing, and Bi's in Bi₂Se₃ by over half."], "caution": "The crystal's structure or ground state is in some doubt; see the notes after the results.", "structure": {"cell": {"a": 10.287, "b": 12.464, "c": 7.81}, "sites": [["Ru", "16b", 0.0048, 0.2425, 0], ["Te", "16b", 0.1071, 0.0702, 0.5005], ["Se", "16b", 0.1095, 0.0616, 0.999]], "relaxed_in": "r²SCAN", "starting_structure": "a calculated one from the Alexandria database"}, "values": {"sites": {"Ru": {"isomer_shift_mm_per_s": -0.55, "quadrupole_coupling_mm_per_s": -0.53, "Vzz_1e21_V_per_m2": -6.79, "asymmetry": 0.58, "Vzz_axis": "at 82° to its shortest bond (to Se)"}}}, "ground_state": {"method": "r²SCAN", "program": "dft", "energy_above_hull_meV_per_atom": 72, "magnetic_order": "none"}, "notes_on_the_results": {"notes": ["By Löwdin's projections, Ru's d orbitals hold 7.47 electrons, and dxy + dx²−y² − (dxz + dyz)/2 − dz² is −0.13, with z along the axis of Vzz. These counts move charge from anions to cations, so they compare only between sites with like neighbours, and to about 0.03 electron. A positive imbalance makes Vzz more positive, but uneven p orbitals, which aren't counted, often outweigh it.", "The remaining notes are on the crystal's structure and ground state.", "Another structure of this formula, one from the Materials Project in space group P2_13, lies 56 meV per atom below the crystal.", "Without spin–orbit coupling, a narrow gap in r²SCAN of a compound of Sb, Te, Hg or Tl can be too wide as well as too narrow."]}, "run_times": {"this_property": ["r²SCAN single point with electric field gradients (12 atoms, 189 k-points): 28 s on 4 vCPUs (AMD EPYC).", "r²SCAN single point (12 atoms, 189 k-points): 1.9 min on 4 vCPUs (Intel Xeon).", "Together these used 9.4 vCPU-minutes."]}}